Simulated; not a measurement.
{"formula": "Ti3Rh4Si", "space_group": "Pmma", "property": "relaxed structure and formation energy", "method": {"name": "r²SCAN", "program": "dft", "known_error": "On alloys and other crystals with few anions or none in our tests, it missed measured formation enthalpies by 0.05 eV per atom and volumes by 1.5% on average. Its competing phases and elements may have used any of our builds. Put on one zero, their energies agreed within 0.13 meV per atom in nine of ten, but about one magnetic run in fifty ended in another state."}, "notes": ["A learned potential took the relaxation's first steps, and DFT finished it. No distortion of lower symmetry was looked for, except any that an order of spins or orbitals brings, so the crystal may be unstable against one.", "The hull is built from a list of measured and predicted phases of these elements, in the same method. Most of those were relaxed by a learned potential and then loosely by DFT, which in a few left the potential's cell as it was.", "In our tests the cohesive energies of 22 transition metals missed by 0.4 eV per atom on average, and a compound carries its elements' errors in proportion.", "The states at the Fermi level are averaged over about 0.1 eV.", "A label such as Ti1 counts that element's sites, in the structure's order.", "The formation energy is relative to ω-Ti (lower in r²SCAN than its usual form), fcc Rh and diamond Si.", "Our list of phases has no other structure of this formula, so none was compared."], "caution": "Some of these results are doubtful; see the notes after them.", "structure": {"cell": {"a": 8.799, "b": 5.702, "c": 4.527}, "sites": [["Ti", "2a", 0, 0, 0], ["Ti", "2e", 0.25, 0, 0.4445], ["Ti", "2f", 0.25, 0.5, 0.4155], ["Rh", "4h", 0, 0.2514, 0.5], ["Rh", "4k", 0.25, 0.2562, 0.9177], ["Si", "2b", 0, 0.5, 0]], "relaxed_in": "r²SCAN", "before_relaxation": {"source": "a calculated one from the Alexandria database", "space_group": "Pmma", "cell": {"a": 8.85, "b": 5.737, "c": 4.56}, "sites": [["Ti", "2a", 0, 0, 0], ["Ti", "2e", 0.25, 0, 0.442], ["Ti", "2f", 0.25, 0.5, 0.4135], ["Rh", "4h", 0, 0.2515, 0.5], ["Rh", "4k", 0.25, 0.2563, 0.9178], ["Si", "2b", 0, 0.5, 0]]}}, "values": {"formation_energy_eV_per_atom": -0.827, "energy_above_hull_meV_per_atom": 90, "cohesive_energy_eV_per_atom": 5.89, "band_gap_eV": 0.0, "states_at_fermi_level_per_eV_per_atom": 0.72, "unenhanced_sommerfeld_coefficient_mJ_per_K2_per_mol_of_atoms": 1.7, "density_g_per_cm3": 8.53, "volume_Å3_per_atom": 14.19, "magnetic_order": "antiferromagnetic", "kind_of_order_is_decided_in_this_method": false, "net_moment_μB_per_formula_unit": 0.0, "dimensions_of_bonding": 3, "is_polar": false, "nearest_neighbours_Å": {"Ti–Rh": 2.59, "Rh–Si": 2.63}, "neighbours": {"Ti1": "8 Rh (4 at 2.67 and 4 at 2.68 Å), 2 Si at 2.85 Å and 4 Ti (2 at 2.98 and 2 at 3.34 Å)", "Ti2": "8 Rh (2 at 2.59, 4 at 2.64 and 2 at 2.80 Å) and 6 Ti (2 at 2.85, 2 at 2.98 and 2 at 3.34 Å)", "Ti3": "8 Rh (4 at 2.64, 2 at 2.65 and 2 at 2.66 Å), 2 Ti at 2.85 Å and 2 Si at 2.89 Å [anticuboctahedron]", "Rh1": "6 Ti (4 at 2.64 and 2 at 2.68 Å), 2 Si at 2.67 Å and 4 Rh (1 at 2.83, 1 at 2.87 and 2 at 2.90 Å) [cuboctahedron]", "Rh2": "6 Ti at 2.59 to 2.80 Å, 2 Si at 2.63 Å and 4 Rh (1 at 2.78, 2 at 2.90 and 1 at 2.92 Å) [anticuboctahedron]", "Si": "8 Rh (4 at 2.63 and 4 at 2.67 Å) and 4 Ti (2 at 2.85 and 2 at 2.89 Å) [cuboctahedron]"}, "lowest_mixture_of_other_formulas": [{"formula": "Ti9Rh11", "space_group": "I4/m", "share_of_atoms": 0.5, "formation_energy_eV_per_atom": -0.842, "structure_is_from": "our own calculations"}, {"formula": "TiRhSi", "space_group": "Pnma", "share_of_atoms": 0.3, "formation_energy_eV_per_atom": -1.026, "structure_is_from": "the Materials Project"}, {"formula": "Ti2Rh5Si", "space_group": "Pbam", "share_of_atoms": 0.2, "formation_energy_eV_per_atom": -0.942, "structure_is_from": "Alexandria"}], "energy_above_that_mixture_meV_per_atom": 90}, "notes_on_the_results": {"notes": ["The magnetic order is undecided, since the lowest states are too close to rank with confidence. Only some starts reach its moments, and DFT often gives such a metal moments that the real one lacks, so this one's may not be real."]}, "run_times": {"relaxation_and_ground_state": ["The learned potential PET-MAD, first guess at the structure, which DFT may not use (16 atoms): 11 s on 4 vCPUs (AMD EPYC).", "r²SCAN single point, 2 runs (16 atoms): 25 s (48 k-points, spin-polarised) and 41 s (144 k-points, light settings) on 4 vCPUs (Intel Xeon).", "r²SCAN single point, 21 runs: from 7 s (16 atoms, 144 k-points, spin-polarised, light settings) to 2.6 min (32 atoms, 192 k-points, spin-polarised) on 16 vCPUs, summing to 11 min.", "r²SCAN relaxation, 2 runs: 22 s (16 atoms, 180 k-points, 6 steps) and 2.5 min (32 atoms, 192 k-points, spin-polarised, 5 steps) on 16 vCPUs (Intel Xeon).", "r²SCAN single point with band energies (32 atoms, 192 k-points, bands at 116 k-points, spin-polarised): 2.5 min on 16 vCPUs (Intel Xeon).", "Together these used 4.4 vCPU-hours."]}}